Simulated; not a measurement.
{"formula": "LaAsSe3", "space_group": "Pnma", "property": "spin–orbit splittings at the band edges", "method": {"name": "r²SCAN with spin–orbit coupling", "program": "dft", "known_error": "In our tests on 11 semiconductors with no atom heavier than tellurium, r²SCAN's split-off energies were typically 5% under the measured ones (in Carrier and Wei, arXiv:cond-mat/0403409), while its gaps are usually too narrow, and its spin splittings have had only one test against measurement (Sakano et al., arXiv:1205.3005)."}, "notes": ["The bands, and so the gap, were made self-consistent with spin–orbit coupling, with no atom moved.", "The crystal has an inversion, which with time reversal keeps every level twofold, so no band's spins are split.", "Coordinates of k are in the reciprocal axes of the conventional cell."], "caution": "The crystal's structure or ground state is in some doubt; see the notes after the results.", "structure": {"cell": {"a": 8.35, "b": 4.171, "c": 14.106}, "sites": [["La", "4c", 0.0956, 0.25, 0.165], ["As", "4c", 0.3455, 0.25, 0.9348], ["Se", "4c", 0.1869, 0.25, 0.7853], ["Se", "4c", 0.3453, 0.25, 0.5043], ["Se", "4c", 0.48, 0.25, 0.1258]], "relaxed_in": "r²SCAN", "starting_structure": "a calculated one from the Alexandria database"}, "values": {"r²SCAN_gap_without_the_coupling_eV": 0.48, "r²SCAN_gap_with_the_coupling_eV": 0.46, "valence_top_at": "near k = (0, 0.3, 0)", "conduction_bottom_at": "near k = (0.25, 0, 0)", "valence_spin_splitting_meV": 0, "valence_spin_splitting_coefficient_α_eV_Å": 0, "conduction_spin_splitting_meV": 0, "conduction_spin_splitting_coefficient_α_eV_Å": 0}, "ground_state": {"method": "r²SCAN", "program": "dft", "energy_above_hull_meV_per_atom": 78, "magnetic_order": "none"}, "notes_on_the_results": {"notes": ["Without the coupling, neither edge is a threefold level that lies clear of the other bands, so no split-off energy is given.", "The remaining notes are on the crystal's structure and ground state.", "In r²SCAN, a gap as narrow as this crystal's is often half the real one, or less."]}, "run_times": {"this_property": ["r²SCAN+SOC single point with band energies (20 atoms, 36 k-points, with a search for the band edges over many further k-points): 38 s on 16 vCPUs (AMD EPYC)."]}}